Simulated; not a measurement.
{"what": "the Si 2p XPS line at a defect", "defect": "a vacancy of O", "place": "4.1 Å from the electrode's outer plane at interface 2, in the amorphous SiO₂", "stack": "amorphous HfO₂ and amorphous SiO₂ between TiN(001) electrodes with 1.7 more O per nm²", "series": ["XPS lines: A vacancy of O, in a stack of amorphous HfO₂ and amorphous SiO₂ between TiN(001) electrodes with 1.7 more O per nm², by its depth"], "model": "The clean cell has 311 atoms and an area of 116 Å², with sides of 10.8 and 10.8 Å. It repeats the electrode and the oxide with no vacuum, so it's a shorted capacitor with two interfaces, whose outer planes of metal are 23.0 Å apart. The amorphous HfO₂ lies at interface 1 and reaches 12.2 Å from it, and the amorphous SiO₂ at interface 2. The electrode is 5 atomic planes of rock-salt TiN(001). It has r²SCAN's lattice. The oxide has 2 O atoms beyond its formula for each interface. So thin a glass lies partly in layers along the electrodes. The clean stack has fields of its own, which a charged defect feels: its bands fall towards the boundary between the oxides from both sides, by about 1.2 eV through the SiO₂. The learned potential PET-MAD melted the oxide and cooled it over 19 ps to its bulk's density, with springs that kept the electrode whole, the silica fully bonded and the layers from mixing. r²SCAN took the lowest of 3 such stacks, tried 56 local disturbances on it (none of the last round lowered it by over 0.06 eV), and relaxed its atoms and period. It is one model, and a real interface has many structures. A barrier comes from a straight line through the oxide's inner potentials, extended towards the metal, though in a glass they can bend. ", "method": "XPS binding energies by ΔSCF in VASP 6.6.1, with plane waves to 420 eV and PAW potentials, in the meta-GGA r²SCAN, the meta-GGA LAK and the GGA PBEsol, each self-consistent. A binding energy is the total energy with one core electron taken from one atom, less the ground state's, with the atoms held. The valence electrons relax about the hole. The hole is spherical and has no spin, and the other core electrons are frozen, so there are no multiplets, spin–orbit splittings, satellites or widths. The structures were relaxed beforehand in our DFT code's r²SCAN. The runs have the one k-point (¼, ¼, 0), 0.2 eV of Gaussian smearing and no spin. The electron goes to the Fermi level, so the cell stays neutral. The hole's periodic images are removed by this study's own model of a Gaussian charge between grounded plates, with the oxide's calculated optical permittivity. The metal's electrons screen the hole, partly on its own atom, whose gain is counted in the bands within about 1 eV of the Fermi level. Holes are made only in the metal and within about 5.5 Å of it, since in so small a cell a further one and its images can pull the oxide's conduction band down to the Fermi level. The defect has the lowest form that a search found near its site, from starts that were built by rule or proposed by learned potentials. It's named as it was built, and its bonds show what it became. Only a few of the added and near atoms have a hole. Most near ones were picked for a bond to an added atom or for the largest change of their potential in our DFT code, so they aren't typical. The Fermi level sets its charge. Its own images are removed by that model too, with the static permittivity and a charge that is fitted to the far atoms' levels. The PAW files are Hf_sv_GW, N, O, Si_GW and Ti_sv. Where mixing didn't settle, a run went on by direct minimisation, and any error from FEXCP is that first try's.", "known_errors": "Against measurements, this study's HSE06 values (r²SCAN's at metals) were off on average by 0.32 eV (28.4%) in 55 shifts of atoms at interfaces or defects (with the right sign in 50 of the 51 of 0.3 eV or more), 0.33 eV (12.1%) in 16 shifts between layers (with the right sign in 16 of the 16 of 0.3 eV or more) and 0.42 eV (42% of a typical shift of 1 eV) in 38 lines counted from another element's or from a metal's Fermi level. Our marks are 25% with nine right signs in ten for each of the first two groups, and 0.5 eV for the third. By those, the first misses. Without GeO₂'s values, whose miss led us to change Ge's PAW file, the first group was 0.29 eV (26.6%) off, and the first misses. 49 more measured values have no calculated one. A measured peak's assignment to a bonding is itself often inferred, and some were measured on another shell, as Ga's and Ge's 3d. Of the shifts in the first two groups, Si's 36 were 0.20 eV (10.8%) off. As a test of the frozen core, HSE06's shifts between gas molecules were set against all-electron ΔSCF in PySCF: Si 2p was, on average over 5 shifts, 0.26 eV (12%) too large. The oxide's binding energies include this model's interface dipole, and are probably too high: against 18 measurements, such stacks' barriers for electrons in our DFT code's HSE06 were 0.8 eV off on average (25%) with oxidised interfaces and 1.3 eV (42%) with stoichiometric ones, mostly too low. In r²SCAN, in two stacks on Ru, a 4 × 4 mesh of k-points lowered the metal's line by 0.12 to 0.13 eV, which can be most of a metal atom's shift, and six of the oxide's by up to 0.06 eV (6% of a shift of 1 eV). In four stacks, twice the area moved eight of the oxide's lines by −0.07 to +0.12 eV. It raised most those whose hole draws part of an electron into the oxide, as happens where the barrier is low. ", "notes": ["The clean stack has fields of its own, which a charged defect feels: its bands fall towards the boundary between the oxides from both sides, by about 1.2 eV through the SiO₂. ", "No value is given where the hole and its periodic images pull an empty level of the oxide down to the Fermi level, and so draw electrons from the metal, which sudden photoemission need not do. That is so in PBEsol for Si257 with the defect."], "conventions": "A shift is positive where the binding energy is higher, and counts from a layer's mean line in the clean stack: Si 2p from that of the amorphous SiO₂. A mean line is that of the layer's regular inner atoms, with their mean initial state and the mean screening of up to three of them. In the oxide they are those 3 to 5.5 Å from the metal, which screens them more than it would a thick film, and so unevenly that this zero is uncertain by a few tenths of an eV. A shift's initial-state part is that of the core's Kohn–Sham level in the ground state, and its final-state part is the rest, which comes from how the hole is screened. Each binding energy is calculated as a difference from the same line in a gas, and put on an absolute scale by the measured Si 2p at 107.3 eV in SiH₄ (as given in Ozaki, arXiv:1607.05544, 2016). A shift uses no measured value. Bader charges are our DFT code's, in r²SCAN, without the hole. Atoms keep their numbers in the clean stack. A depth counts from the plane that divides two layers, which an interface's own atoms can lie on either side of. Added atoms follow the last. A change is an atom's binding energy with the defect, less its own in the clean stack. Places in Å count from the defect's centre, with z across the layers.", "mean_lines_of_the_clean_stack": [{"line": "Si 2p", "layer": "amorphous SiO₂", "inner_atoms": 7, "of_which_a_hole_counts_in_the_mean": 3, "shift_eV": "the zero", "Si 2p binding energy from the Fermi level, eV": {"r²SCAN": 103.44, "LAK": 103.65, "PBEsol": 103.13}, "standard_deviation_of_their_initial_state_shifts_in_PBEsol_eV": 0.3, "part of the line that is screening by the other layers, in the continuum model, eV": -0.77}], "the_same_atoms_in_the_clean_stack": [{"atom": "Si281", "place": "4.1 Å into the amorphous SiO₂ from the electrode's outer plane at interface 2", "bonds_angstrom": {"O250": 1.595, "O292": 1.632, "O276": 1.633, "O265": 1.65}, "bader_charge": 3.35, "Si 2p shift, eV": {"r²SCAN": 0.56, "LAK": 0.58, "PBEsol": 0.52}, "parts_of_PBEsol's_shift_eV": {"initial_state": 0.28, "final_state": 0.24}, "Si 2p binding energy from the Fermi level, eV": {"r²SCAN": 104.01, "LAK": 104.23, "PBEsol": 103.65}, "its_gain_of_electrons_with_the_hole_in_r²SCAN": 0.0}, {"atom": "Si257", "place": "5.4 Å into the amorphous SiO₂ from the boundary between the oxides", "bonds_angstrom": {"O280": 1.587, "O254": 1.619, "O276": 1.628, "O245": 1.642}, "bader_charge": 3.35, "Si 2p shift, eV": {"r²SCAN": 0.88, "LAK": 0.87, "PBEsol": 0.8}, "parts_of_PBEsol's_shift_eV": {"initial_state": 0.38, "final_state": 0.42}, "Si 2p binding energy from the Fermi level, eV": {"r²SCAN": 104.32, "LAK": 104.52, "PBEsol": 103.93}, "its_gain_of_electrons_with_the_hole_in_r²SCAN": 0.03}], "with_the_defect": [{"place": "4.1 Å into the amorphous SiO₂ from the electrode's outer plane at interface 2", "new_bonds_angstrom": {"Si257–Si281": 2.41}, "atoms_with_a_hole": [{"atom": "Si281", "which": "1.5 Å from the defect's centre", "place": "4.2 Å into the amorphous SiO₂ from the electrode's outer plane at interface 2", "bonds_angstrom": {"O250": 1.609, "O292": 1.647, "O265": 1.67, "Si257": 2.41}, "bader_charge": 2.54, "Si 2p shift, eV": {"r²SCAN": -0.19, "LAK": -0.2, "PBEsol": -0.16}, "parts_of_PBEsol's_shift_eV": {"initial_state": 0.11, "final_state": -0.27}, "Si 2p binding energy from the Fermi level, eV": {"r²SCAN": 103.25, "LAK": 103.45, "PBEsol": 102.98}, "its_gain_of_electrons_with_the_hole_in_r²SCAN": 0.06, "change_eV": {"r²SCAN": -0.76, "LAK": -0.77, "PBEsol": -0.68}, "parts_of_PBEsol's_change_eV": {"initial_state": -0.17, "final_state": -0.51}}, {"atom": "Si257", "which": "1.4 Å from the defect's centre", "place": "5.3 Å into the amorphous SiO₂ from the electrode's outer plane at interface 2", "bonds_angstrom": {"O280": 1.607, "O254": 1.64, "O245": 1.661, "Si281": 2.41}, "bader_charge": 2.47, "Si 2p shift, eV": {"r²SCAN": -0.15, "LAK": -0.16}, "Si 2p binding energy from the Fermi level, eV": {"r²SCAN": 103.29, "LAK": 103.48}, "its_gain_of_electrons_with_the_hole_in_r²SCAN": 0.16, "change_eV": {"r²SCAN": -1.03, "LAK": -1.03}}], "near_atoms_angstrom": {"Si257": [-0.47, -0.4, -1.2], "Si281": [0.86, 1.27, -0.1], "O280": [-0.76, -1.98, -1.06], "O254": [-1.88, 0.39, -1.5], "O250": [2.26, 0.98, 0.65], "O292": [0.12, 2.42, 0.82], "O245": [0.41, -0.33, -2.61], "O265": [1.17, 1.91, -1.62], "Si293": [0.64, 1.22, -2.99], "Si242": [-0.06, -3.35, -1.55], "Si256": [-2.19, 1.52, -2.62], "O272": [-0.81, 1.83, -3.41], "O270": [1.5, -3.09, -1.98], "O278": [3.31, -0.91, 2.16], "Si251": [0.95, 3.81, 1.19], "Si253": [3.85, 1.44, 0.69], "O258": [-0.24, -4.27, -0.25]}, "PBEsol's initial-state changes of the near atoms' lines, with no hole, eV": {"Si257 2p": -0.15, "Si281 2p": -0.17, "O280 1s": 0.04, "O254 1s": 0.0, "O250 1s": 0.06, "O292 1s": 0.03, "O245 1s": -0.08, "O265 1s": -0.11, "Si293 2p": -0.15, "Si242 2p": 0.07, "Si256 2p": -0.01, "O272 1s": -0.07, "O270 1s": -0.06, "O278 1s": 0.01, "Si251 2p": 0.01, "Si253 2p": 0.05, "O258 1s": -0.01}}], "agreement_of_the_functionals_on_the_changes": {"margin": 0.1, "all methods": {"on_each_atom's_sign": {"agree": 2, "disagree": 0}, "on_each_pair's_order": {"agree": 1, "disagree": 0}}, "LAK against r²SCAN": {"on_each_atom's_sign": {"agree": 2, "disagree": 0}, "on_each_pair's_order": {"agree": 1, "disagree": 0}, "mean_difference": -0.005, "mean_absolute_difference_as_percent_of_the_mean_size": 0.6, "mean_absolute_difference_in_changes_between_atoms_as_percent_of_their_mean_size": 3.7}}, "median minutes for one hole on 32 CPUs, with each functional starting from the last one's orbitals": {"PBEsol": 20.6, "r²SCAN": 10.6, "LAK": 10.6}, "run_times": ["single points of the ground state in VASP, in PBEsol, then r²SCAN, then LAK, 2 runs (310 to 311 atoms): 1,994 to 2,135 s each on 32 vCPUs (AMD EPYC).", "single points with a core hole in VASP, in PBEsol, then r²SCAN, then LAK, 6 runs (310 to 311 atoms): 1,537 to 5,438 s each on 32 vCPUs (AMD EPYC, Intel Xeon)."]}